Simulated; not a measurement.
{"formula": "Na3RuH7", "space_group": "P4_2/mnm", "property": "Bader charges", "method": {"name": "r²SCAN, with Bader's analysis of the density", "program": "our DFT code", "known_error": "In our tests on over 100 crystals, our DFT code's and VASP's mean charges of an element differed by 0.01 e in the median, and by about 0.3 e at most, in perchlorates, where our DFT code's match a calculation with all the electrons."}, "notes": ["Sites are numbered by element in the order of the structure's list, and are given only where an element's atoms differ by 0.05 e or more.", "A Bader charge is not an oxidation state: in a salt it's usually smaller, and in an alloy it also counts how the atoms share the space.", "Our own script averages the atoms' charges, and gives any maximum of the density on a bond between two like atoms of a non-metal or metalloid to those atoms.", "The remaining notes are on the crystal's structure and ground state.", "The gap in r²SCAN is typically 20 to 30% too narrow, by our tests."], "values": {"mean_charges_e": {"Na": 0.85, "Ru": 0.33, "H": -0.41}, "charges_of_unlike_sites_e": {"H1": -0.36, "H2": -0.5, "H3": -0.36, "H4": -0.4}, "mean_basin_volumes_Å3": {"Na": 9.6, "Ru": 17.2, "H": 10.2}}, "structure": {"cell": {"a": 9.477, "c": 5.244}, "sites": [["Na", "4f", 0.1158, 0.1158, 0], ["Na", "8i", 0.2003, 0.4663, 0], ["Ru", "4g", 0.2018, 0.7982, 0], ["H", "4g", 0.3248, 0.6752, 0], ["H", "8i", 0.0688, 0.6747, 0], ["H", "8j", 0.2577, 0.2577, 0.207], ["H", "8j", 0.3955, 0.3955, 0.3027]], "relaxed_in": "r²SCAN", "starting_structure": "a measured one, of the deuterated compound, from the Crystallography Open Database"}, "ground_state": {"method": "r²SCAN", "program": "our DFT code", "energy_above_hull_meV_per_atom": 0, "magnetic_order": "none"}, "run_times": {"this_property": ["Our DFT code, r²SCAN single point with Bader charges (44 atoms, 80 k-points): 17 s on 16 vCPUs (AMD EPYC)."]}}